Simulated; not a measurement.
{"formula": "CdZnSn2Sb4", "space_group": "I-4", "property": "relaxed structure and formation energy", "method": {"name": "r²SCAN+rVV10", "program": "dft", "known_error": "On compounds with a large volume per atom in our tests, it missed measured formation enthalpies by 0.06 eV per atom and volumes by 1.7% on average."}, "notes": ["A learned potential took the relaxation's first steps, and DFT finished it. No distortion of lower symmetry was looked for, except any that an order of spins or orbitals brings, so the crystal may be unstable against one.", "The values with spin–orbit coupling rest on a further run, with no atom moved. All the others leave it out.", "The hull is built from a list of measured and predicted phases of these elements, in the same method. Most of those were relaxed by a learned potential and then loosely by DFT, which in a few left the potential's cell as it was.", "A label such as Sn1 counts that element's sites, in the structure's order.", "Our list of phases has no other structure of this formula, so none was compared."], "caution": "Some of these results are doubtful; see the notes after them.", "values": {"formation_energy_eV_per_atom": -0.064, "energy_above_hull_meV_per_atom": 4, "cohesive_energy_eV_per_atom": 2.7, "band_gap_eV": 0.06, "gap_is_direct": true, "least_direct_gap_eV": 0.06, "density_g_per_cm3": 5.73, "volume_Å3_per_atom": 32.7, "magnetic_order": "none", "formation_energy_with_spin_orbit_eV_per_atom": -0.064, "band_gap_with_spin_orbit_eV": 0.0, "dimensions_of_bonding": 3, "is_polar": false, "nearest_neighbours_Å": {"Zn–Sb": 2.64, "Cd–Sb": 2.79, "Sn–Sb": 2.82}, "neighbours": {"Cd": "4 Sb at 2.79 Å [tetrahedron]", "Zn": "4 Sb at 2.64 Å [tetrahedron]", "Sn1": "4 Sb at 2.82 Å [tetrahedron]", "Sn2": "4 Sb at 2.83 Å [tetrahedron, angles 107 to 114°]", "Sb": "1 Zn at 2.64 Å, 1 Cd at 2.79 Å and 2 Sn at 2.82 and 2.83 Å"}, "lowest_mixture_of_other_formulas": [{"formula": "CdSnSb2", "space_group": "I-42d", "share_of_atoms": 0.5, "formation_energy_eV_per_atom": -0.053, "structure_is_from": "the Materials Project"}, {"formula": "ZnSnSb2", "space_group": "I-42d", "share_of_atoms": 0.5, "formation_energy_eV_per_atom": -0.083, "structure_is_from": "the Materials Project"}], "energy_above_that_mixture_meV_per_atom": 4}, "structure": {"cell": {"a": 6.396, "c": 12.789}, "sites": [["Cd", "2a", 0, 0, 0], ["Zn", "2c", 0, 0.5, 0.25], ["Sn", "2b", 0, 0, 0.5], ["Sn", "2d", 0, 0.5, 0.75], ["Sb", "8g", 0.2356, 0.2611, 0.1294]], "relaxed_in": "r²SCAN+rVV10", "before_relaxation": {"source": "a calculated one from the Open Quantum Materials Database", "space_group": "I-4", "cell": {"a": 6.48, "c": 12.971}, "sites": [["Cd", "2a", 0, 0, 0], ["Zn", "2c", 0, 0.5, 0.25], ["Sn", "2b", 0, 0, 0.5], ["Sn", "2d", 0, 0.5, 0.75], ["Sb", "8g", 0.2355, 0.2609, 0.1293]]}}, "notes_on_the_results": {"notes": ["With a gap as narrow as this crystal's, r²SCAN+rVV10 can put the wrong valley lowest, as it does in Ge.", "The formation energy is relative to hcp Cd, hcp Zn, grey Sn and rhombohedral Sb.", "No moments survive from a start with parallel spins.", "The band gap is direct, at Γ.", "With spin–orbit coupling any gap is at most 0.02 eV.", "In r²SCAN+rVV10, a gap as narrow as this crystal's is often half the real one, or less."]}, "run_times": {"relaxation_and_ground_state": ["The learned potential PET-MAD, first guess at the structure, which DFT may not use (8 atoms): 10 s on 4 vCPUs (Intel Xeon).", "r²SCAN+rVV10 single point, 4 runs (8 atoms): from 23 s (128 k-points) to 1.7 min (32 k-points, spin-polarised) on 4 vCPUs, summing to 3.5 min.", "r²SCAN+rVV10 single point (8 atoms, 432 k-points): 9 s on 16 vCPUs (AMD EPYC).", "r²SCAN+rVV10 relaxation (8 atoms, 128 k-points, 5 steps): 34 s on 16 vCPUs (AMD EPYC).", "r²SCAN+rVV10 single point with band energies (8 atoms, 200 k-points, bands at 146 k-points): 17 s on 16 vCPUs (AMD EPYC).", "r²SCAN+rVV10 single point with band energies, 2 runs (8 atoms, 200 k-points): 38 s (bands at 23 k-points) and 64 s (bands at 4 k-points) on 4 vCPUs.", "r²SCAN+rVV10+SOC single point with band energies (8 atoms, 128 k-points, bands at 8 k-points): 39 s on 16 vCPUs (AMD EPYC).", "Together these used 48 vCPU-minutes."]}}